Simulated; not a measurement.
{"formula": "CsReOF6", "space_group": "P2_1/c", "property": "effective masses", "method": {"name": "r²SCAN without spin–orbit coupling or phonons, as the bare bands' conductivity masses, averaged over each edge's carriers at 300 K", "program": "The DFT code and BoltzTraP2 26.3.1"}, "notes": ["A carrier's mass is the harmonic mean over directions.", "The distance to the next band is the least at one k-point, among the states within 0.1 eV of the edge.", "A density-of-states mass gives the effective density of states at 300 K, and can lie under the conductivity mass where a band isn't parabolic.", "Spin–orbit coupling on its heavy atoms can change the masses markedly.", "Values are capped at 50 mₑ. A heavier mass is only rough, and the interpolation's noise can make it far too light.", "The remaining notes are on the crystal's structure and ground state.", "The gap of a halide in r²SCAN is typically 25 to 35% too narrow, by our tests.", "With spin–orbit coupling a gap in r²SCAN is usually too narrow, so it needn't be nearer the real one than the gap without."], "caution": "Some of these results are doubtful; see the notes after them.", "structure": {"cell": {"a": 8, "b": 7.17, "c": 10.706, "beta": 92.62}, "sites": [["Cs", "4e", 0.2134, 0.2325, 0.496], ["Re", "4e", 0.2809, 0.7069, 0.7464], ["O", "4e", 0.4195, 0.7335, 0.6349], ["F", "4e", 0.1095, 0.6123, 0.6328], ["F", "4e", 0.1239, 0.6673, 0.8754], ["F", "4e", 0.1435, 0.5901, 0.1915], ["F", "4e", 0.2949, 0.0606, 0.2437], ["F", "4e", 0.3502, 0.579, 0.3393], ["F", "4e", 0.4456, 0.6299, 0.87]], "relaxed_in": "r²SCAN", "starting_structure": "a calculated one from the Materials Project"}, "values": {"electron_mass_mₑ": "over 50", "electron_masses_by_direction_mₑ": {"at 3° from c": 36, "along b": 50, "at 3° from the normal to the bc plane": "over 50"}, "electron_density_of_states_mass_mₑ": 33, "effective_density_of_conduction_states_at_300_K_per_cm3": 4.7e+21, "conduction_bottom_at": "Γ", "distance_to_the_next_conduction_band_eV": 0.0, "hole_mass_mₑ": "over 50", "hole_masses_by_direction_mₑ": {"at 17° from [101]": "over 50", "along b": "over 50", "along [10−1]": "over 50"}, "hole_density_of_states_mass_mₑ": 48, "effective_density_of_valence_states_at_300_K_per_cm3": 8.5e+21, "valence_top_at": "Γ", "distance_to_the_next_valence_band_eV": 0.0}, "ground_state": {"method": "r²SCAN", "program": "dft", "energy_above_hull_meV_per_atom": 0, "magnetic_order": "none"}, "notes_on_the_results": {"notes": ["Electrons, whose edge lies at Γ: 36.0 mₑ at 3° from c, 49.7 along b and 280 at 3° from the normal to the bc plane, with a harmonic mean of 58. Their density-of-states mass, with all bands and valleys, is 32.5 mₑ. At the edge's own wavevector, the next band lies 0.03 eV higher. Among the states within 0.1 eV of the edge, that vertical distance falls to zero.", "Holes, whose edge lies at Γ: 220 mₑ at 17° from [101], 470 along b and 1600 along [10−1], with a harmonic mean of 420. Their density-of-states mass, with all bands and valleys, is 48.4 mₑ. Two bands meet at the edge, to within 5 meV.", "The interpolation failed our checks on a uniform k-mesh of 90 points, so these masses are from one of 240, with any finer points near the band edges.", "The remaining notes are on the crystal's structure and ground state.", "The crystal's relaxation moved far from the starting structure.", "The ground state's band edges weren't searched for again with spin–orbit coupling, so its gap with that may be too wide."], "on_the_method": {"known_error": "We have no test on bands as narrow as its electrons' and holes', whose masses depend strongly on the functional, and whose real carriers often hop as small polarons."}}, "run_times": {"this_property": ["r²SCAN single point with band energies, 9 runs (36 atoms, 18 k-points): from 18 s (bands at 32 k-points) to 81 s (bands at 320 k-points) on 16 vCPUs (AMD EPYC), summing to 8.7 min.", "r²SCAN single point with band energies, 2 runs (36 atoms, 18 k-points, bands at 2 k-points): 18 to 20 s each on 4 vCPUs (AMD EPYC).", "BoltzTraP2, band interpolation and Boltzmann transport, 2 runs (36 atoms, 12 bands): 3 s (151 irreducible k-points) and 9 s (879 irreducible k-points) on 4 vCPUs (AMD EPYC).", "Together these used 2.4 vCPU-hours."]}}